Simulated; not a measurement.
{"formula": "BaMgPd2Zn2", "space_group": "P-3m1", "property": "electric field gradients and quadrupole couplings", "method": {"name": "r²SCAN", "program": "our DFT code", "known_error": "In our tests on 74 crystals, 83 quadrupole couplings of various elements lay typically 10% from the measured ones, and within 25% four times in five, though small ones can be far off."}, "notes": ["The gradients are for atoms at rest. Vzz is the tensor's principal value of largest size. A coupling is the size of eQVzz/h, for the isotope's tabulated quadrupole moment Q (Stone, IAEA, INDC(NDS)-0833, 2021).", "The gradient at Pd is what is left of large parts that cancel. In our repeats of gradients over 0.3 × 10²¹ V/m² that passed our other checks, our DFT code's and VASP's sizes differed by over a quarter at 3 of 36 sites of Pd and 12 of 55 of Pt."], "caution": "Some of these results are doubtful; see the notes after them.", "structure": {"cell": {"a": 4.434, "c": 7.572}, "sites": [["Ba", "1a", 0, 0, 0], ["Mg", "1b", 0, 0, 0.5], ["Pd", "2d", "1/3", "2/3", 0.327], ["Zn", "2d", "1/3", "2/3", 0.6731]], "relaxed_in": "r²SCAN", "starting_structure": "a calculated one from the Alexandria database"}, "values": {"sites": {"Ba": {"Vzz_1e21_V_per_m2": -11.2, "asymmetry": 0.0, "isotope": "137Ba", "quadrupole_coupling_size_MHz": 63.7, "highest_NQR_line_MHz": 31.8}, "Mg": {"Vzz_1e21_V_per_m2": 0.96, "asymmetry": 0.0, "isotope": "25Mg", "quadrupole_coupling_size_MHz": 4.64, "highest_NQR_line_MHz": 1.39}, "Pd": {"Vzz_1e21_V_per_m2": 3.33, "asymmetry": 0.0, "isotope": "105Pd", "quadrupole_coupling_size_MHz": 53.1, "highest_NQR_line_MHz": 15.9}, "Zn": {"Vzz_1e21_V_per_m2": 4.19, "asymmetry": 0.0, "Vzz_axis": "along c (towards a neighbouring Pd)", "isotope": "67Zn", "quadrupole_coupling_size_MHz": 12.4, "highest_NQR_line_MHz": 3.71}}}, "ground_state": {"method": "r²SCAN", "program": "our DFT code", "energy_above_hull_meV_per_atom": 20, "magnetic_order": "none"}, "notes_on_the_results": {"notes": ["At Ba, Mg and Pd, a coarser mesh of k-points may change the gradient by up to a quarter, or by 0.04 × 10²¹ V/m² where it is small."]}, "run_times": {"this_property": ["Our DFT code, r²SCAN single point with electric field gradients (6 atoms, 3,600 k-points): 16 s on 16 vCPUs (AMD EPYC).", "Our DFT code, r²SCAN single point with electric field gradients (6 atoms, 1,764 k-points): 26 s on 4 vCPUs (AMD EPYC).", "Together these used 6.0 vCPU-minutes."]}}